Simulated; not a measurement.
{"formula": "(NO2)BF4", "space_group": "P2_1/c", "property": "relaxed structure and formation energy", "method": {"name": "r²SCAN+rVV10", "program": "dft", "known_error": "On crystals of molecules or chains in our tests, it missed measured formation enthalpies by 0.07 eV per atom and volumes by 3% on average; but in 131 F-rich crystals, r²SCAN+rVV10, mostly without a U, made every volume smaller than the measured one, by 6% on average. Its competing phases and elements may have used any of our builds. Put on one zero, their energies agreed within 0.13 meV per atom in nine of ten, but about one magnetic run in fifty ended in another state."}, "notes": ["The hull is built from a list of measured and predicted phases of these elements, in the same method. Most of those were relaxed by a learned potential and then loosely by DFT, which in a few left the potential's cell as it was.", "The cohesive energy is relative to free atoms, and not to free molecules.", "A label such as O1 counts that element's sites, in the structure's order.", "Our list of phases has no other structure of this formula, so none was compared.", "In a crystal of molecules, the gap in r²SCAN+rVV10 was typically 35 to 45% narrower than by G₀W₀ in our tests."], "structure": {"cell": {"a": 6.394, "b": 6.735, "c": 8.971, "beta": 102.97}, "sites": [["B", "4e", 0.2343, 0.1907, 0.4931], ["N", "4e", 0.2695, 0.7235, 0.2679], ["O", "4e", 0.1717, 0.6591, 0.3443], ["O", "4e", 0.3689, 0.7126, 0.6921], ["F", "4e", 0.0443, 0.2062, 0.9321], ["F", "4e", 0.2149, 0.0911, 0.6265], ["F", "4e", 0.276, 0.0545, 0.3852], ["F", "4e", 0.4037, 0.1728, 0.0295]], "relaxed_in": "r²SCAN+rVV10", "before_relaxation": {"source": "a measured one from the Crystallography Open Database", "space_group": "P2_1/c", "cell": {"a": 6.557, "b": 6.824, "c": 9.124, "beta": 104.4}, "sites": [["B", "4e", 0.2448, 0.1876, 0.4968], ["N", "4e", 0.2569, 0.7383, 0.2576], ["O", "4e", 0.1632, 0.6716, 0.3314], ["O", "4e", 0.3509, 0.6949, 0.6839], ["F", "4e", 0.0629, 0.2009, 0.9486], ["F", "4e", 0.2334, 0.0793, 0.6236], ["F", "4e", 0.2642, 0.0625, 0.3809], ["F", "4e", 0.418, 0.1885, 0.0345]]}}, "values": {"formation_energy_eV_per_atom": -1.885, "energy_above_hull_meV_per_atom": 0, "cohesive_energy_eV_per_atom": 4.43, "band_gap_eV": 4.17, "gap_is_direct": true, "least_direct_gap_eV": 4.17, "density_g_per_cm3": 2.34, "volume_Å3_per_atom": 11.76, "magnetic_order": "none", "dimensions_of_bonding": 0, "is_polar": false, "nearest_neighbours_Å": {"N–O": 1.11, "B–F": 1.4}, "neighbours": {"B": "4 F at 1.40 Å", "N": "2 O at 1.11 and 1.12 Å (179° apart)", "O1 and O2": "1 N at 1.11 to 1.12 Å", "F1, F2, F3 and F4": "1 B at 1.40 Å"}, "lowest_mixture_of_other_formulas": [{"formula": "(NO)(BF4)", "space_group": "Cm", "share_of_atoms": 0.875, "formation_energy_eV_per_atom": -2.044, "structure_is_from": "our own calculations"}, {"formula": "O2", "space_group": "C2/m", "share_of_atoms": 0.125, "formation_energy_eV_per_atom": -0.068, "structure_is_from": "the Materials Project"}], "energy_above_that_mixture_meV_per_atom": -88}, "measured": ["Measured at 100 K: a = 6.557 Å, b = 6.824 Å, c = 9.124 Å and β = 104.40° (Krossing et al., Acta Crystallographica E, 2007; COD 2212397). The relaxed volume is 4.8% smaller. In the measured cell, the relaxed fractional coordinates put every atom within 0.18 Å of its measured place.", "Measured: volume 12.36 Å³/atom (100 K, diffraction)."], "notes_on_the_results": {"notes": ["DFT reaches this structure both by itself and after a learned potential has taken the relaxation's first steps. No distortion of lower symmetry was looked for, except any that an order of spins or orbitals brings, so the crystal may be unstable against one.", "The strongest bonds, judged by their lengths, form separate BF₄ and NO₂ groups, and the shortest contact between those is N–F at 2.42 Å.", "The formation energy is relative to α-rhombohedral B, N₂ molecules, O₂ molecules and F₂ molecules.", "The relaxed crystal is itself among the listed phases, one from the Materials Project, and the Materials Project or the COD lists a sample in its space group.", "No moments survive from a start with parallel spins.", "The band gap is direct, at the zone-boundary point k = (0, 0.5, 0). The conduction bands are as low at the zone-boundary point k = (0.5, 0, 0), to within 0.01 eV. Here k is in the reciprocal axes of the conventional cell."]}, "run_times": {"relaxation_and_ground_state": ["The learned potential PET-MAD, first guess at the structure, which DFT may not use (32 atoms): 15 s on 4 vCPUs (Intel Xeon).", "r²SCAN+rVV10 single point, 2 runs (32 atoms, 24 k-points, spin-polarised): 10 to 28 s each on 4 vCPUs.", "r²SCAN+rVV10 relaxation, 3 runs (32 atoms): from 8 s (18 k-points, 4 steps) to 17 s (24 k-points, 9 steps) on 16 vCPUs, summing to 36 s.", "r²SCAN+rVV10 relaxation (32 atoms, 96 k-points, 2 steps): 3 s on one H100 GPU.", "r²SCAN+rVV10 single point with band energies (32 atoms, 24 k-points, bands at 85 k-points): 3 s on one H100 GPU.", "r²SCAN+rVV10 single point with band energies (32 atoms, 24 k-points, bands at 31 k-points): 22 s on 4 vCPUs (Intel Xeon 6975P-C).", "Together these used 15 vCPU-minutes and 6 s of an H100."]}}